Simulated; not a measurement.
{"formula": "Zr2Rh5Si3", "space_group": "Cmc2_1", "property": "relaxed structure and formation energy", "method": {"name": "r²SCAN", "program": "dft", "known_error": "On alloys and other crystals with few anions or none in our tests, it missed measured formation enthalpies by 0.05 eV per atom and volumes by 1.5% on average. Its competing phases and elements may have used any of our builds. Put on one zero, their energies agreed within 0.13 meV per atom in nine of ten, but about one magnetic run in fifty ended in another state."}, "notes": ["A learned potential took the relaxation's first steps, and DFT finished it. No distortion of lower symmetry was looked for, except any that an order of spins or orbitals brings, so the crystal may be unstable against one.", "The hull is built from a list of measured and predicted phases of these elements, in the same method. Most of those were relaxed by a learned potential and then loosely by DFT, which in a few left the potential's cell as it was.", "In our tests the cohesive energies of 22 transition metals missed by 0.4 eV per atom on average, and a compound carries its elements' errors in proportion.", "The states at the Fermi level are averaged over about 0.1 eV.", "A label such as Zr1 counts that element's sites, in the structure's order.", "The formation energy is relative to ω-Zr (lower in r²SCAN than its usual form), fcc Rh and diamond Si.", "Our list of phases has no other structure of this formula, so none was compared."], "structure": {"cell": {"a": 3.913, "b": 23.571, "c": 6.471}, "sites": [["Zr", "4a", 0, 0.0204, 0], ["Zr", "4a", 0, 0.3246, 0.0273], ["Rh", "4a", 0, 0.0979, 0.367], ["Rh", "4a", 0, 0.2076, 0.2477], ["Rh", "4a", 0, 0.2085, 0.8301], ["Rh", "4a", 0, 0.3728, 0.5327], ["Rh", "4a", 0, 0.4444, 0.1639], ["Si", "4a", 0, 0.1121, 0.7575], ["Si", "4a", 0, 0.2695, 0.5374], ["Si", "4a", 0, 0.4542, 0.7908]], "relaxed_in": "r²SCAN", "before_relaxation": {"source": "a calculated one from the Alexandria database", "space_group": "Cmc2_1", "cell": {"a": 3.932, "b": 23.772, "c": 6.52}, "sites": [["Zr", "4a", 0, 0.0209, 0], ["Zr", "4a", 0, 0.325, 0.0276], ["Rh", "4a", 0, 0.0977, 0.3678], ["Rh", "4a", 0, 0.2073, 0.2467], ["Rh", "4a", 0, 0.2087, 0.8287], ["Rh", "4a", 0, 0.373, 0.5321], ["Rh", "4a", 0, 0.4444, 0.1652], ["Si", "4a", 0, 0.1122, 0.7585], ["Si", "4a", 0, 0.2694, 0.5361], ["Si", "4a", 0, 0.4548, 0.791]]}}, "values": {"formation_energy_eV_per_atom": -0.999, "energy_above_hull_meV_per_atom": 48, "cohesive_energy_eV_per_atom": 6.26, "band_gap_eV": 0.0, "states_at_fermi_level_per_eV_per_atom": 0.46, "unenhanced_sommerfeld_coefficient_mJ_per_K2_per_mol_of_atoms": 1.09, "density_g_per_cm3": 8.69, "volume_Å3_per_atom": 14.92, "magnetic_order": "none", "dimensions_of_bonding": 3, "is_polar": true, "nearest_neighbours_Å": {"Rh–Si": 2.32, "Zr–Si": 2.67, "Zr–Rh": 2.77}, "neighbours": {"Zr1": "5 Si (1 at 2.67, 2 at 2.78 and 2 at 2.85 Å), 8 Rh at 2.86 to 3.20 Å and 2 Zr at 3.38 Å", "Zr2": "11 Rh at 2.77 to 3.46 Å and 4 Si (2 at 2.88 and 2 at 2.96 Å) [2 more Si at 3.42 to 3.43 Å]", "Rh1": "3 Si (2 at 2.36 and 1 at 2.55 Å), 5 Rh (1 at 2.70, 2 at 2.92 and 2 at 3.00 Å) and 4 Zr (2 at 2.87, 1 at 2.92 and 1 at 3.00 Å)", "Rh2": "3 Si (1 at 2.37 and 2 at 2.44 Å), 6 Rh (2 at 2.70, 2 at 2.83 and 2 at 3.06 Å) and 3 Zr (2 at 2.77 and 1 at 3.10 Å)", "Rh3": "4 Si (1 at 2.32, 1 at 2.38 and 2 at 2.43 Å), 5 Rh (1 at 2.70, 2 at 2.83 and 2 at 3.04 Å) and 3 Zr (2 at 2.88 and 1 at 3.02 Å)", "Rh4": "4 Si (1 at 2.43, 1 at 2.54 and 2 at 2.67 Å), 7 Rh at 2.92 to 3.06 Å and 4 Zr (2 at 3.20, 1 at 3.40 and 1 at 3.46 Å)", "Rh5": "4 Si (1 at 2.43, 2 at 2.44 and 1 at 2.53 Å), 5 Zr (2 at 2.86, 1 at 2.96 and 2 at 3.04 Å) and 3 Rh at 2.92 Å [distorted cuboctahedron]", "Si1": "6 Rh at 2.32 to 2.67 Å and 3 Zr (1 at 2.67 and 2 at 2.88 Å)", "Si2": "7 Rh at 2.37 to 2.44 Å and 2 Zr at 2.96 Å", "Si3": "5 Rh at 2.36 to 2.54 Å and 4 Zr (2 at 2.78 and 2 at 2.85 Å)"}, "shortest_distances_of_other_pairs_Å": {"Si–Si": 3.86}, "lowest_mixture_of_other_formulas": [{"formula": "Zr3Rh7Si4", "space_group": "C2/m", "share_of_atoms": 0.8, "formation_energy_eV_per_atom": -1.056, "structure_is_from": "Alexandria"}, {"formula": "ZrRh6Si4", "space_group": "P-6m2", "share_of_atoms": 0.157, "formation_energy_eV_per_atom": -0.972, "structure_is_from": "Alexandria"}, {"formula": "ZrRhSi", "space_group": "Pnma", "share_of_atoms": 0.043, "formation_energy_eV_per_atom": -1.159, "structure_is_by_analogy": true}], "energy_above_that_mixture_meV_per_atom": 48}, "notes_on_the_results": {"notes": ["The relaxed crystal is itself among the listed phases, one from Alexandria.", "No lower state came from starting with parallel or opposed spins."]}, "run_times": {"relaxation_and_ground_state": ["The learned potential PET-MAD, first guess at the structure, which DFT may not use (20 atoms): 12 s on 4 vCPUs (Intel Xeon).", "r²SCAN single point, 2 runs (20 atoms): 17 s (36 k-points, spin-polarised) and 27 s (120 k-points, light settings) on 4 vCPUs (AMD EPYC).", "r²SCAN single point, 11 runs (20 atoms): from 14 s to 66 s (both of those: 120 k-points, spin-polarised, light settings) on 16 vCPUs, summing to 6.5 min.", "r²SCAN relaxation (20 atoms, 120 k-points, 6 steps): 37 s on 16 vCPUs (Intel Xeon).", "r²SCAN single point with band energies (20 atoms, 144 k-points, bands at 174 k-points): 44 s on 16 vCPUs (Intel Xeon).", "Together these used 2.1 vCPU-hours."]}}